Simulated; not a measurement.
{"what": "Modifying a surface, as before an etch: added HBr, on bare tetragonal SrTiO₃(001), SrO-ended", "coverage": "12 HBr molecules in the cell, which is 9.9 per nm², or 3 for each (1×1) cell of the unreconstructed face (a tetragonal cell, with twice the cubic one's area)", "series": "The coverage changes, through 1, 3, 6, 9 and 12 in the cell.", "method": "Plane-wave PAW DFT in our DFT code, with a smooth cutoff centred on 570 eV, a Γ-centred 2×2 mesh, a dipole correction, and Gaussian smearing of 0.02 eV, extrapolated to zero. Slabs and gases were relaxed in r²SCAN+rVV10. RPBE, rev-vdW-DF2 and HSE06 are single points on the r²SCAN+rVV10 structures and lattice, and of those only rev-vdW-DF2 has dispersion. The cell keeps the untreated lattice, so a modified layer can be strained. Energies have no zero-point, thermal or spin–orbit terms, and none is a barrier. Each slab's energy had a search for lower electronic states, spin-polarised ones included (a lighter one in HSE06). Each gas is the lowest of a few shapes, in each functional's own lowest spin, which needn't be the measured ground state.", "starting_surface": "Sr₂₄Ti₁₆O₅₆, over 121.1 Å². The slab was cut from the bulk crystal, with 5 planes, of which the lowest 2 are held. Its back is bare and relaxed. This slab is the plain cut of the crystal's low-temperature form, and leaves out any reconstruction of the real face.", "search": "Basin hopping with short anneals, on the learned potentials PET-MAD-XS and PET-MAD-S (1.6), which have no spin, tried 20,500 structures, with the added atoms on the surface, in its bonds and beneath it. From the lowest, 400 more were tried on another learned potential. In at least one round the lowest there didn't count, as part of its layer had come off or stood too high. The lowest structures at a neighbouring coverage (after a further search) and with other added elements were also tried here, first on a learned potential. The structure shown was missed by this coverage's own search, and made from the lowest with another element in the added one's place. The surface's own atoms could move, but none was added or lost. A structure didn't count if a molecule had come off (but for a hydride that hydrogen bonds hold), if two like added atoms had bonded, if one lay among the held atoms, or if it stood over 6 Å above the starting top. DFT calculated 21 of them and relaxed 17, with PET-MAD-S choosing the optimiser's steps. The lowest in this cell needn't be the real surface's form, nor one that it can reach.", "known_errors": "This surface's values haven't been checked against measurements. On elemental metals, r²SCAN+rVV10 overbound 14 measured adatoms by a mean 12% of their bonds (0.41 eV), and RPBE erred by 5%. Against nine measured enthalpies of reactions among main-group gases, the bare electronic energies were off by a mean 2% (0.16 eV) in r²SCAN+rVV10, 8% in RPBE, 5% in rev-vdW-DF2 and 2% in HSE06. Against four of tungsten's fluorides, which also lack spin–orbit coupling, r²SCAN+rVV10 overbound by a mean 7% (0.9 eV). Removal energies haven't been checked against measurements, and aren't etch rates. They can jump by several eV between coverages, with how well the hole heals. Of about 1,600 whose remaining atoms another calculation also reached, a fifth were over 10% lower with the rest in its lowest known form. RPBE's removal energies can be far below the others'. In one test each on Si, TiN and HfO₂, relaxing the slabs in RPBE at its own volume raised them by 1, 5 and 19% (up to 0.65 eV), which closed under a fifth of that difference. A second search, twice as hard and from another seed, ended over 0.05 eV a cell above or below the first in 3 of 78 plain overlayers, and in 33 of 76 rebuilt layers. Those 33 differed by a median 3% of the mean reaction energy (0.04 eV), and four by over 10%. On the same structures and one k-point, VASP differed from our DFT code by a mean 0.7% in both 173 reaction energies (0.01 eV) and 100 removal energies (0.03 eV). Lower structures can still have been missed. A rebuilt layer's shift of levels depends on the structure that its search ended in, which all the methods share. In 76 such layers a second search moved it by a mean 22% (0.24 eV) in r²SCAN+rVV10, and by up to 2 eV, with a change of sign. It moved 78 plain overlayers' shifts by a mean 4%, and seven of those by 0.05 to 0.5 eV.", "lowest_structure_in_r²SCAN+rVV10": "Back bonds broken in the cell: 33. Added atoms that lie beneath a neighbour, other than H on N, O or a halogen: 8. Atoms other than H, N, O, S and halogens that lie over 1.2 Å from the starting places that they best match: 4 Sr (up to 4.6 Å; 4 lifted by over 1.5 Å, and at most 4.1). Still whole: 0 of the 12 HBr.", "reaction_energies_eV (negative is downhill)": [{"reaction": "HBr(g) → HBr(surface, split or whole)", "mean_from_the_starting_surface": {"r²SCAN+rVV10": -1.86, "RPBE": -1.43, "rev-vdW-DF2": -1.66, "HSE06": -1.7}, "methods_on_its_sign": "they agree", "mean_from_9_to_12_in_the_cell": {"r²SCAN+rVV10": -1.32, "RPBE": -0.97, "rev-vdW-DF2": -1.17, "HSE06": -1.15}}], "taking_off_an_atom": {"about": "The energy to take one atom of the surface into the gas, alone or with ligands from within 5 Å. PET-MAD-S ranked up to 12 unlike atoms that have enough within that reach, mostly with only their own and the nearest others, and DFT relaxed what the easiest of those left behind. That had no further search, so each value is an upper bound on its reaction's energy in this cell. A lone atom was taken from a modified site. Bonds and moves are net changes, since a like atom can drop into the hole. Only these products were tried.", "from_this_surface": [{"leaves_as": "SrBr₂(g)", "its_unpaired_electrons_in_r²SCAN+rVV10": 0, "energy_eV": {"r²SCAN+rVV10": 3.29, "RPBE": 2.33, "rev-vdW-DF2": 3.1, "HSE06": 2.75}, "methods_on_the_sign": "they agree", "bonds_cut": {"Sr–Br": 5}, "net_bonds_gained_by_the_rest": {"Sr–Br": 1}, "its_ligands": "It had 2 of its 2 ligands already.", "atoms_tried": 8, "largest_move_of_the_rest_Å": 1.72}, {"leaves_as": "H₂O(g)", "its_unpaired_electrons_in_r²SCAN+rVV10": 0, "energy_eV": {"r²SCAN+rVV10": 1.88, "RPBE": 0.97, "rev-vdW-DF2": 1.65, "HSE06": 1.45}, "methods_on_the_sign": "they agree", "bonds_cut": {"Ti–O": 1, "Sr–O": 2, "O–H": 1}, "net_bonds_gained_by_the_rest": {"Sr–O": 1}, "its_ligands": "It had 1 of its 2 ligands, and took 1 from other atoms.", "atoms_tried": 8, "largest_move_of_the_rest_Å": 0.7}]}, "the_modified_layer": {"about": "All in r²SCAN+rVV10, as means over each group. For the surface's own atoms, two numbers are the values before and after the modification. Bonds are judged by distance. A back bond joins two of the starting surface's atoms, other than H and terminal groups, and counts as broken once it's 25% longer or another atom has gone into it. ICOHP (more negative for a stronger covalent bond, and not a bond energy) and the bond order ICOBI come from our DFT code's own, still provisional projection, and compare only between bonds of the same elements. Bader's charges are left out where their basins are in doubt. Löwdin's depend on the projection, and show only trends. An H on an anion can lie near enough to Sr to count as bonded to it, here and in the removals, which is only a contact.", "added_atoms": [{"atoms": "7 Br, bonded to 3 Sr, with at least one of those over 0.6 Å above it", "height_over_those_Å": 0.29, "Bader_charge_e": -0.79, "Löwdin_charge_e": -0.7, "Br–Sr": {"length_Å": 3.163, "range_Å": [2.98, 3.48], "ICOHP_eV": -0.84, "ICOBI": 0.13}}, {"atoms": "4 Br, bonded to 2 Sr", "height_over_those_Å": 1.64, "Bader_charge_e": -0.78, "Löwdin_charge_e": -0.73, "Br–Sr": {"length_Å": 2.908, "ICOHP_eV": -1.3, "ICOBI": 0.22}}, {"atoms": "1 Br, bonded to 2 Sr, with at least one of those over 0.6 Å above it", "height_over_those_Å": -2.22, "Bader_charge_e": -0.79, "Löwdin_charge_e": -0.68, "Br–Sr": {"length_Å": 3.156, "range_Å": [3.11, 3.2], "ICOHP_eV": -0.76, "ICOBI": 0.12}}, {"atoms": "12 H, bonded to 1 O", "height_over_those_Å": 0.57, "Bader_charge_e": 0.58, "Löwdin_charge_e": 0.38, "H–O": {"length_Å": 0.97, "ICOHP_eV": -9.38, "ICOBI": 0.77}}], "lowest_and_highest_added_atom_over_the_starting_top_Å": [-1.09, 5.55], "mean_distance_to_the_nearest_like_added_atom_Å": {"H": 2.75, "Br": 3.94}, "the_surface's_atoms": [{"atoms": "12 O, bonded to 1 H of the added atoms", "rise_Å": 0.07, "Bader_charge_e": [-1.37, -1.3], "change_of_Löwdin_charge_e": 0.18, "back_bonds_an_atom": {"before": 4.1, "kept": 2.8, "broken": 1.2, "new": {"Sr": 0.3}}, "kept_back_bonds": {"to": "Sr, Ti", "length_Å": [2.359, 2.376], "ICOHP_eV": [-2.69, -2.01], "ICOBI": [0.407, 0.269]}}, {"atoms": "1 Sr, bonded to 2 Br of the added atoms", "rise_Å": 0.67, "Bader_charge_e": [1.61, 1.66], "change_of_Löwdin_charge_e": -0.05, "back_bonds_an_atom": {"before": 7.0, "kept": 6.0, "broken": 1.0, "new": {"O": 1.0}}, "kept_back_bonds": {"to": "O", "length_Å": [2.682, 2.83], "ICOHP_eV": [-0.66, -0.52], "ICOBI": [0.095, 0.06]}}, {"atoms": "3 Sr, bonded to 3 Br of the added atoms", "rise_Å": 0.7, "Bader_charge_e": [1.61, 1.66], "change_of_Löwdin_charge_e": -0.05, "back_bonds_an_atom": {"before": 7.0, "kept": 4.7, "broken": 2.3, "new": {"O": 1.0}}, "kept_back_bonds": {"to": "O", "length_Å": [2.699, 2.704], "ICOHP_eV": [-0.69, -0.65], "ICOBI": [0.101, 0.076]}}, {"atoms": "4 lifted Sr, bonded to 5 Br of the added atoms", "rise_Å": 4.08, "Bader_charge_e": [1.61, 1.6], "change_of_Löwdin_charge_e": -0.08, "back_bonds_an_atom": {"before": 6.2, "kept": 0.0, "broken": 6.2}}], "broken_back_bonds_in_the_cell": 33}, "levels_eV": {"about": "The edges are the highest filled and lowest empty levels on the mesh, from the vacuum over the top face. The whole slab's are often states of its untreated back, so the upper half's take only levels with a third or more of their weight above about the starting slab's middle, and can jump by 1 eV or more as a level crosses that share. They are a thin slab's, which may be surface states, and aren't the bulk's ionisation energy or electron affinity.", "edges": {"r²SCAN+rVV10": {"before": {"whole_slab": [-4.13, -1.73], "upper_half": [-4.13, -1.73]}, "after": {"whole_slab": [-7.64, -6.18], "upper_half": [-7.64, -5.43]}}, "HSE06": {"before": {"whole_slab": [-4.77, -1.25], "upper_half": [-4.77, -1.25]}, "after": {"whole_slab": [-8.14, -5.8], "upper_half": [-8.14, -5.02]}}}, "rise_of_the_vacuum_level_over_the_held_atoms'_potential": {"r²SCAN+rVV10": 4.48, "RPBE": 4.38, "rev-vdW-DF2": 4.21, "HSE06": 4.59}}, "other_structures": {"others_that_r²SCAN+rVV10_relaxed_to_within_0.01_to_0.2_eV_a_cell": 0, "some_with_other_sites_or_bonds (which needn't be the next lowest)": [{"r²SCAN+rVV10_energy_above_this_one_eV_a_cell": 1.14, "added_atoms": "12 H bonded to 1 O; 5 Br bonded to 2 Sr; 3 Br bonded to 3 Sr and 1 Ti, with at least one of those over 0.6 Å above it; 3 Br bonded to 3 Sr, with at least one of those over 0.6 Å above it; 1 Br bonded to 2 Sr and 1 Ti. Broken bonds of the surface's own: 33."}, {"r²SCAN+rVV10_energy_above_this_one_eV_a_cell": 1.52, "added_atoms": "12 H bonded to 1 O; 4 Br bonded to 3 Sr and 1 Ti, with at least one of those over 0.6 Å above it; 3 Br bonded to 2 Sr; 2 Br bonded to 3 Sr; 2 Br bonded to 3 Sr, with at least one of those over 0.6 Å above it; 1 Br bonded to 1 Sr. Broken bonds of the surface's own: 32. New ones: 1."}]}, "structure": {"about": "Relaxed in r²SCAN+rVV10, in Cartesian Å, and without its 40 deepest atoms.", "cell": [[11.005, 0.0, 0.0], [0.0, 11.005, 0.0], [0.0, 0.0, 27.0]], "added": ["Br 0.14 7.18 15.39", "Br 7.23 5.57 15.38", "Br 1.63 0.10 15.33", "Br 5.53 1.67 15.33", "Br 4.17 6.88 12.79", "Br 6.92 9.57 12.79", "Br 1.34 4.16 12.78", "Br 9.62 1.42 12.78", "Br 10.82 8.42 11.53", "Br 8.41 5.27 11.50", "Br 5.25 2.90 11.50", "Br 2.92 10.78 11.49", "H 5.48 0.51 10.41", "H 0.56 0.02 10.40", "H 6.04 5.41 10.39", "H 0.04 6.15 10.37", "H 2.18 8.28 10.34", "H 8.30 7.57 10.30", "H 7.55 2.70 10.30", "H 2.68 2.06 10.28", "H 4.83 2.16 8.78", "H 3.32 10.43 8.78", "H 0.51 8.93 8.75", "H 8.83 4.92 8.74"], "others": ["Sr 1.99 8.70 13.73", "Sr 8.76 7.41 13.73", "Sr 7.41 3.19 13.72", "Sr 3.14 1.96 13.70", "Sr 3.00 5.25 10.38", "Sr 8.50 10.74 10.37", "Sr 5.35 8.40 10.30", "Sr 10.73 3.02 10.28", "O 10.89 0.43 9.84", "O 2.28 2.82 9.83", "O 5.93 10.89 9.82", "O 5.40 5.86 9.81", "O 2.85 7.82 9.81", "O 7.87 8.28 9.80", "O 0.44 5.47 9.80", "O 8.27 2.30 9.79", "O 9.38 4.36 8.17", "O 1.08 9.41 8.13", "O 4.34 1.64 8.13", "O 3.82 9.92 8.11", "O 9.38 9.81 7.96", "O 3.85 4.32 7.96", "O 6.72 3.96 7.91", "Ti 8.36 8.26 7.90", "Ti 0.02 0.22 7.90", "Ti 2.65 2.91 7.89", "Ti 5.66 5.52 7.89", "O 9.77 7.03 7.89", "Ti 0.09 5.62 7.87", "Ti 5.66 10.95 7.86", "Ti 8.13 2.66 7.86", "Ti 2.81 8.09 7.86", "O 6.64 9.45 7.76", "O 1.12 3.98 7.75", "O 9.77 1.60 7.75", "O 4.28 7.09 7.74", "O 1.53 1.19 7.69", "O 7.00 6.71 7.67", "O 1.51 6.76 7.59", "O 6.99 1.22 7.59", "Sr 5.46 2.76 5.97", "Sr 0.01 8.30 5.96", "O 5.32 10.98 5.96", "O 2.76 8.43 5.95", "Sr 8.29 5.50 5.94", "Sr 8.35 10.94 5.93", "O 2.81 2.75 5.93", "O 8.30 2.87 5.93", "O 10.99 10.92 5.93", "O 10.89 5.45 5.93", "Sr 2.83 5.45 5.92", "O 8.30 8.29 5.91", "O 5.44 5.43 5.91", "Sr 5.57 8.20 5.90", "Sr 2.75 0.02 5.90", "Sr 11.00 2.77 5.89"]}, "beyond_DFT": {"method": "The RPA is exact exchange and the random-phase approximation's correlation on PBEsol's orbitals, in our DFT code, as single points without spin on the r²SCAN+rVV10 structures, and rSE adds renormalised single excitations. The slabs have one shifted k-point, or 2×2 where that needed a large correction, and 10 Å or more of vacuum, and the response a cutoff of 200 eV, with our DFT code's own corrections for the mesh and that cutoff. A 2×2 mesh moved three such energies by at most 2%, and six with large corrections by 1 to 22% (about 0.02 eV at most). 400 eV moved three on Si(100) by about 1%. These values haven't been checked against measurements.", "k_mesh": "1×1", "reaction": "HBr(g) → HBr(surface, split or whole)", "mean_from_the_starting_surface_eV": {"RPA": -1.7, "RPA+rSE": -1.64}, "doubts": ["rSE may overbind on a metal with an empty d shell: against 13 measured adsorptions on TiO₂ it did so by a mean 29% (0.23 eV), where the plain RPA erred by 8%."]}, "run_times": ["r²SCAN+rVV10 relaxation of the starting surface in our DFT code, with other functionals' single points (96 atoms): 449 s on 16 vCPUs (AMD EPYC).", "r²SCAN+rVV10 relaxations of a gas in our DFT code, with other functionals' single points, 3 runs (2 to 3 atoms): 320 to 800 s each on 8 vCPUs (AMD EPYC, AMD EPYC 9755).", "relaxations with the treatment undone, on the learned potential PET-MAD-S (1.6): 56 s on 16 vCPUs (AMD EPYC 9755).", "HSE06 single points in our DFT code, from r²SCAN+rVV10's states (96 atoms): 1,074 s on 32 vCPUs (Intel Xeon).", "basin hopping on the learned potentials PET-MAD-XS and PET-MAD-S (1.6), 4 runs (120 atoms): 2,461 to 5,097 s each on 16 vCPUs (AMD EPYC, Intel Xeon).", "random changes to structures, with no calculation, 2 runs: 7 s each on 4 vCPUs (AMD EPYC, Intel Xeon).", "relaxations with a learned potential, and not DFT, 5 runs (120 atoms): 4 to 30 s each on one shared H100.", "r²SCAN+rVV10 relaxations of a coverage's candidates in our DFT code, with other functionals' single points, 2 runs (120 atoms): 974 to 3,254 s each on 16 vCPUs (AMD EPYC, AMD EPYC 9755).", "r²SCAN+rVV10 relaxations of the surfaces that products leave behind, in our DFT code, with other functionals' single points (117 atoms): 3,750 s on 16 vCPUs (AMD EPYC 9755).", "HSE06 single points in our DFT code, from r²SCAN+rVV10's states (120 atoms): 110 s on one H100.", "the RPA on PBEsol's orbitals, in our DFT code, 2 runs (96 to 120 atoms): 61 to 63 s each on one H100.", "the RPA on PBEsol's orbitals, in our DFT code (2 atoms): 13 s on one H200."]}